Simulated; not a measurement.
{"formula": "K3UO2F5", "space_group": "I4_1/a", "property": "Bader charges", "method": {"name": "r²SCAN, with Bader's analysis of the density", "program": "our DFT code", "known_error": "In our tests on over 100 crystals, our DFT code's and VASP's mean charges of an element differed by 0.01 e in the median, and by about 0.3 e at most, in perchlorates, where our DFT code's match a calculation with all the electrons."}, "notes": ["A Bader charge is not an oxidation state: in a salt it's usually smaller, and in an alloy it also counts how the atoms share the space.", "Our own script averages the atoms' charges, and gives any maximum of the density on a bond between two like atoms of a non-metal or metalloid to those atoms.", "The values leave out spin–orbit coupling.", "The remaining notes are on the crystal's structure and ground state.", "Where empty 5f levels set the gap, that in r²SCAN can be far narrower than a hybrid functional's, and we haven't tested it against measurement.", "With spin–orbit coupling a gap in r²SCAN is usually too narrow, so it needn't be nearer the real one than the gap without."], "caution": "The crystal's structure or ground state is in some doubt; see the notes after the results.", "structure": {"origin_choice": 2, "cell": {"a": 9.123, "c": 18.076}, "sites": [["K", "4a", 0, 0.25, 0.125], ["K", "4b", 0, 0.25, 0.625], ["K", "16f", 0.2127, 0.0144, 0.4861], ["U", "8e", 0, 0.25, 0.3534], ["O", "16f", 0.0479, 0.444, 0.8971], ["F", "8e", 0, 0.25, 0.4799], ["F", "16f", 0.019, 0.3951, 0.253], ["F", "16f", 0.0587, 0.4801, 0.3932]], "relaxed_in": "r²SCAN", "starting_structure": "a measured one from the Crystallography Open Database"}, "values": {"mean_charges_e": {"K": 0.9, "U": 3.18, "O": -0.99, "F": -0.78}, "mean_basin_volumes_Å3": {"K": 19.5, "U": 13.9, "O": 18.5, "F": 15.8}}, "ground_state": {"method": "r²SCAN", "program": "our DFT code", "energy_above_hull_meV_per_atom": 0, "magnetic_order": "none"}, "notes_on_the_results": {"notes": ["The remaining notes are on the crystal's structure and ground state.", "The ground state's band edges weren't searched for again with spin–orbit coupling, so its gap with that may be too wide."]}, "run_times": {"this_property": ["Our DFT code, r²SCAN single point with Bader charges (44 atoms, 4×4×4 k-mesh): 32 s on 16 vCPUs (AMD EPYC)."]}}